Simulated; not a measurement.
{"formula": "BAs", "space_group": "F-43m", "property": "the elastic constants, and the bulk, shear and Young's moduli, in HSE06", "method": {"name": "small strains in HSE06, starting from the crystal as relaxed in HSE06", "program": "dft", "run_in": "HSE06", "as_run": ["The DFT code strained the relaxed crystal in HSE06. Its stresses are corrected for a coarse k-mesh by runs of r²SCAN."], "in_general": "The crystal is relaxed in HSE06, with D3 dispersion if its ground state is in HSE06+D3 or has layers, chains or molecules, and strained slightly along each independent direction, in its magnetic order. Each cell's atoms are relaxed on a coarse k-mesh, and r²SCAN's change of stress on a fine one corrects for that, except in magnetic, correlated or nearly gapless insulators. The moduli are Hill's means at 0 K. The DFT code relaxes the crystal and each strained cell's atoms, and gives the stresses. Our own scripts combine them and fit the constants."}, "notes": ["The DFT code strained the relaxed crystal in HSE06. Its stresses are corrected for a coarse k-mesh by runs of r²SCAN."], "structure": {"cell": {"a": 4.772}, "sites": [["B", "4a", 0, 0, 0], ["As", "4c", 0.25, 0.25, 0.25]], "relaxed_in": "HSE06", "starting_structure": "a measured one from the Crystallography Open Database"}, "values": {"bulk_modulus_in_HSE06_in_GPa": 146, "shear_modulus_in_HSE06_in_GPa": 139, "Young's_modulus_in_HSE06_in_GPa": 317}, "notes_on_the_results": {"notes": ["Elastic constants in GPa (atoms relaxed under strains of about 1%): C₁₁ = 295, C₁₂ = 70.5, C₄₄ = 161.", "A polycrystal, by Hill's mean: bulk modulus 146 GPa, shear modulus 139 GPa, Young's modulus 317 GPa, Poisson's ratio 0.14.", "Held at the hybrid's lattice and not its own, and with its atoms relaxed, r²SCAN gives a bulk modulus of 145 GPa and a shear modulus of 139 GPa."]}, "run_times": {"this_calculation": ["r²SCAN relaxation in a fixed cell for the elastic constants, 3 runs (2 atoms, 9×9×9 k-mesh): from 2 s (1 step) to 16 s (3 steps) on 4 vCPUs (Intel Xeon), summing to 26 s.", "HSE06 relaxation in a fixed cell for the elastic constants, 2 runs (2 atoms, 6×6×6 k-mesh, 2 steps): 15 to 16 s each on 16 vCPUs (Intel Xeon).", "r²SCAN single point for the elastic constants, 4 runs (2 atoms): from 3 s (6×6×6 k-mesh) to 3 s (9×9×9 k-mesh) on 4 vCPUs (Intel Xeon), summing to 12 s.", "Together these used 11 vCPU-minutes."]}}